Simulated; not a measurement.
{"formula": "LaY3Mg2", "space_group": "P4/mmm", "property": "optical response and colour of a metal", "method": {"name": "r²SCAN", "program": "dft", "known_error": "In our tests on 21 metals, its reflectance near 633 nm missed the measured one by 4 percentage points in the median, but by 19 to 28 in copper, TiN and AuAl₂, and in an earlier test by 38 in VN."}, "notes": ["The spectrum is that of independent particles, without local fields or spin–orbit coupling. The free electrons' damping isn't calculated, but taken as 0.1 eV. The transitions between bands are smeared by 0.1 eV, and their lifetimes, which would smooth peaks and dips, are left out.", "A reflectance is a flat surface's at normal incidence, and the colour is that of its mirror reflection in daylight. They and ε are means over polarisations. The film is free-standing and has that mean ε, and the sunlight is AM1.5G. The sphere is far smaller than the wavelength, and a value for a range is a mean over photon energy.", "These are the figures of the magnetic order that is given, and can change much with that order. The plasma energy and colour can be far off if the moments are false. r²SCAN misplaces the f levels of La, so the transitions from or to them are unreliable.", "The lowest plasmon is taken as the first energy at which ε₁ rises through zero with an ε₂ under 2, or under 5 if that zero is sharp. The strongest peak of energy loss can lie far higher. Over 8 eV ε₁ often grazes zero, so the plasmon can be many eV wide, and another zero could have counted. Its energy hasn't been tested against measurement."], "caution": "The crystal's structure or ground state is in some doubt; see the notes after the results.", "values": {"unscreened_plasma_energy_of_free_electrons_eV": 3.0, "least_unscreened_plasma_energy_over_polarisations_eV": 2.41, "polarisation_of_plasmon_and_onset": "across c", "lowest_plasmon_eV": 11.27, "interband_onset_eV": null, "reflectance_percent": {"450 nm": 60, "550 nm": 58, "633 nm": 57, "650 nm": 57}, "permittivity_at_633_nm": {"ε1": -3.8, "ε2": 19}, "interband_ε2": {"0.5 eV": 74, "0.75 eV": 48, "1 eV": 32, "1.25 eV": 23, "1.5 eV": 19, "2 eV": 18, "3 eV": 9.0, "5 eV": 3.6}, "plasmonic_quality_−ε1/ε2_at_633_nm": 0.2, "colour_CIELAB": {"L*": 81, "a*": -1, "b*": -2, "C*": 2}, "sunlight_absorbed_by_an_opaque_piece_percent": 39, "daylight_through_a_10_nm_film_percent": 25, "width_of_hyperbolic_range_eV": 0.0, "absorption_of_a_small_sphere_in_water_um2_per_um3": {"400 to 700 nm": 19, "700 to 1350 nm": 6.3}, "mean_interband_ε2_from_800_to_2500_nm": 36}, "structure": {"cell": {"a": 3.782, "c": 12.744}, "sites": [["La", "1a", 0, 0, 0], ["Y", "1d", 0.5, 0.5, 0.5], ["Y", "2h", 0.5, 0.5, 0.1984], ["Mg", "2g", 0, 0, 0.3498]], "relaxed_in": "r²SCAN", "starting_structure": "a calculated one from the Alexandria database"}, "ground_state": {"method": "r²SCAN", "program": "dft", "energy_above_hull_meV_per_atom": 28, "magnetic_order": "ferromagnetic", "kind_of_order_is_decided_in_this_method": false}, "notes_on_the_results": {"notes": ["The free electrons' plasma energy is 3.00 eV (3.3 across c and 2.4 along c). The plasmon is given for light polarised across c, where the crystal conducts best. With the transitions between bands, the lowest plasmon lies at 11.27 eV, where that polarisation's ε₁ rises through zero and ε₂, with the free electrons' part, is 0.33.", "Up to 8 eV, the mean ε₂ of the transitions between bands has a local peak of 4.2 at 6.6 eV. For light polarised across c, the ε₂ of the transitions between bands is already over 1 at 0.3 eV, the lowest energy that is looked at, so no onset is given. A clear window, in which it stays under 1 just above the plasmon, is looked for only where the plasmon lies under 5 eV.", "The absorption of a small sphere of it in water has no strong, clear peak between 0.5 and 5 eV, but rises to 127 μm² per μm³ by 5 eV. The sphere's plasmon needs ε₁ near −3.5 and a small ε₂.", "The remaining notes are on the crystal's structure and ground state.", "The magnetic order is undecided, since the lowest states are too close to rank with confidence. DFT often gives a metal weak moments that the real one lacks, so this one's may not be real."]}, "run_times": {"this_property": ["r²SCAN single point with independent-particle optics (6 atoms, 486 k-points, 112 bands, k·p interpolation between the k-points, spin-polarised): 1.7 min on 4 vCPUs (AMD EPYC)."]}}